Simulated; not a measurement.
{"formula": "KNpTaO6", "space_group": "Imma", "property": "Mössbauer parameters", "of": {"nucleus": "237Np"}, "method": {"name": "r²SCAN", "program": "dft", "known_error": "In our tests its isomer shifts missed 6 measured ones by 6 mm/s on average, of a range of 92."}, "notes": ["The parameters are for atoms at rest. They are calculated with harder PAW data than usual. Velocities are for the γ ray of 59.54 keV. They are calculated without the U, on the structure and in the magnetic order that r²SCAN+U gave. The coupling is eQVzz, for the ground level's tabulated quadrupole moment Q of +3886 mb (Stone, IAEA, INDC(NDS)-0833, 2021).", "The isomer shift is against NpAl₂, from the density at the nucleus by a straight line that is fitted to the measured shifts of 6 sites. So few sites, of which only one is in a metal, make the known error itself unsure. The one of Np(VI) was missed by 16 mm/s when it was left out of the fit. We haven't compared this nucleus's calculated couplings with measured ones.", "Spin–orbit coupling is left out, which can move the gradients at and beside Np and Ta. In our tests it moved some heavy elements' by next to nothing, and Bi's in Bi₂Se₃ by over half.", "The gradients are those of the magnetic state, whose order, uneven filling of the orbitals or slight distortion can give a site a gradient or an asymmetry that the structure's symmetry forbids.", "The remaining notes are on the crystal's structure and ground state.", "The ground state's moments on neptunium are the spins alone, without the orbital moments that spin–orbit coupling brings. The real moments on neptunium, and their order, may be quite different, or they may vanish.", "With spin–orbit coupling a gap in r²SCAN+U is usually too narrow, so it needn't be nearer the real one than the gap without.", "r²SCAN+U can choose the wrong magnetic order, or give one to a crystal that really has none."], "caution": "The crystal's structure or ground state is in some doubt; see the notes after the results.", "values": {"sites": {"Np": {"isomer_shift_mm_per_s": -63, "quadrupole_coupling_mm_per_s": null}}}, "structure": {"cell": {"a": 7.405, "b": 7.777, "c": 10.661}, "sites": [["K", "4e", 0, 0.25, 0.5776], ["Np", "4a", 0, 0, 0], ["Ta", "4c", 0.25, 0.25, 0.25], ["O", "4e", 0, 0.25, 0.3073], ["O", "4e", 0, 0.25, 0.9271], ["O", "16j", 0.1977, 0.068, 0.1239]], "relaxed_in": "r²SCAN+U (U = 1 eV on Np)", "starting_structure": "a calculated one from the Alexandria database"}, "ground_state": {"method": "r²SCAN+U", "program": "dft", "energy_above_hull_meV_per_atom": 68, "magnetic_order": "antiferromagnetic"}, "notes_on_the_results": {"notes": ["At Np the calculation gives a quadrupole coupling eQVzz of +20.07 mm/s, from Vzz = +10.3 at 48° to its shortest bond (to O) and η = 0.88, with Vzz in 10²¹ V/m².", "No quadrupole coupling is given as a value, since the f shell may be partly filled, and this calculation can't be relied on for which of its orbitals are filled.", "No hyperfine field is given, since at Np it usually comes mostly from the 5f electrons' orbital moment, which needs spin–orbit coupling.", "The remaining notes are on the crystal's structure and ground state.", "The electrons with a U may settle in several states, and this is the lowest that a search found in this cell.", "The ground state's band edges weren't searched for again with spin–orbit coupling, so its gap with that may be too wide."]}, "run_times": {"this_property": ["r²SCAN single point, 2 runs (36 atoms, spin-polarised): 14 s (3×3×3 k-mesh) and 31 s (72 k-points) on 16 vCPUs (AMD EPYC).", "r²SCAN single point with electric field gradients (36 atoms, 72 k-points, spin-polarised, 800 eV cutoff): 2.4 min on 16 vCPUs (Intel Xeon).", "Together these used 51 vCPU-minutes."]}}